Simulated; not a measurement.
{"formula": "SrYPt10", "space_group": "Pmmm", "property": "electric field gradients and quadrupole couplings", "method": {"name": "r²SCAN", "program": "dft", "known_error": "These runs use's own PAW data, which differ from the ground state's."}, "notes": ["The gradients are for atoms at rest. Vzz is the tensor's principal value of largest size. A coupling is the size of eQVzz/h, for the isotope's tabulated quadrupole moment Q (Stone, IAEA, INDC(NDS)-0833, 2021). A site's number counts its element's sites in the structure's order.", "Spin–orbit coupling is left out, which can move the gradients at and beside Pt. In our tests it moved some heavy elements' by next to nothing, and Bi's in Bi₂Se₃ by over half."], "caution": "Some of these results are doubtful; see the notes after them.", "structure": {"cell": {"a": 4.401, "b": 5.375, "c": 9.315}, "sites": [["Sr", "1a", 0, 0, 0], ["Y", "1g", 0, 0.5, 0.5], ["Pt", "1d", 0.5, 0, 0.5], ["Pt", "1f", 0.5, 0.5, 0], ["Pt", "2q", 0, 0, 0.3386], ["Pt", "2r", 0, 0.5, 0.174], ["Pt", "4v", 0.5, 0.2522, 0.2545]], "relaxed_in": "r²SCAN", "starting_structure": "a calculated one from the Alexandria database"}, "values": {"sites": {"Sr": {"Vzz_1e21_V_per_m2": 6.94, "asymmetry": 0.0, "isotope": "87Sr", "quadrupole_coupling_size_MHz": 51.2, "highest_NQR_line_MHz": 8.53}, "Y": {"Vzz_1e21_V_per_m2": 10.2, "asymmetry": 0.09}, "Pt1": {"Vzz_1e21_V_per_m2": 13.6, "asymmetry": 0.96, "Vzz_axis": "along b"}, "Pt2": {"Vzz_1e21_V_per_m2": -15.1, "asymmetry": 0.81, "Vzz_axis": "along c"}, "Pt3": {"Vzz_1e21_V_per_m2": -10.9, "asymmetry": 0.27, "Vzz_axis": "along a"}, "Pt4": {"Vzz_1e21_V_per_m2": -12.5, "asymmetry": 0.36, "Vzz_axis": "along a"}, "Pt5": {"Vzz_1e21_V_per_m2": 14.1, "asymmetry": 0.99}}}, "ground_state": {"method": "r²SCAN", "program": "dft", "energy_above_hull_meV_per_atom": 0, "magnetic_order": "none"}, "notes_on_the_results": {"notes": ["By Löwdin's projections in the DFT code, Pt1's d orbitals hold 8.92 electrons, and dxy + dx²−y² − (dxz + dyz)/2 − dz² is −0.21, with z along the axis of Vzz; Pt2's d orbitals hold 8.96 electrons, and dxy + dx²−y² − (dxz + dyz)/2 − dz² is +0.20, with z along the axis of Vzz; Pt5's d orbitals hold 8.94 electrons, and dxy + dx²−y² − (dxz + dyz)/2 − dz² is −0.22, with z along the axis of Vzz. These counts move charge from anions to cations, so they compare only between sites with like neighbours, and to about 0.03 electron. A positive imbalance makes Vzz more positive, but uneven p orbitals, which aren't counted, often outweigh it.", "The gradient at Pt1, Pt2, Pt3, Pt4 and Pt5 is what is left of large parts that cancel.", "At Sr and Y, a coarser mesh of k-points may change the gradient by up to a quarter, or by 0.04 × 10²¹ V/m² where it is small.", "We haven't compared a gradient at Pt1, Pt2, Pt3, Pt4 and Pt5 with measurement, so the known error doesn't cover it.", "Where the asymmetry is near 1, Vzz's sign and axis say little."]}, "run_times": {"this_property": ["r²SCAN single point with electric field gradients (12 atoms, 880 k-points): 62 s on 4 vCPUs (Intel Xeon).", "r²SCAN single point with electric field gradients on a coarser k-mesh as a check (12 atoms, 392 k-points): 57 s on 4 vCPUs (Intel Xeon).", "r²SCAN single point (12 atoms, 392 k-points): 61 s on 4 vCPUs (AMD EPYC).", "Together these used 12 vCPU-minutes."]}}